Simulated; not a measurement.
{"material": "amorphous Al₀.₇La₀.₃O₁.₅ on InGaAs₂", "family": "amorphous insulators on silicon, germanium and other cubic channels", "design": {"channel": "InGaAs2", "host": "Al", "guest": "La", "share": 0.3, "nitrogen": 0}, "what": "one periodic stack of amorphous Al₀.₇La₀.₃O₁.₅ and InGaAs₂(001), with two interfaces", "formula": "Al42Ga24In24La18As40O102", "method": "A stack is periodic, with two abrupt interfaces on InGaAs₂(001), and has no native oxide, interlayer, hydrogen or fixed charge. Both of the channel's faces end in Ga and In. The insulator has just enough extra anions to take the electrons of the faces' cut bonds. The channel is an unstrained, ordered cell of eight atoms, and not a random alloy. The insulator was melted and quenched between the faces by the learned potential PET-MAD, with every mass set to 25 u, under restraints that keep the channel whole, its back bonds free of anions, the anions apart and the film unpolarised. Then r²SCAN relaxed it for up to about eight steps at one k-point, with the channel's inner planes held, and lined up the two sides by the potentials at their atoms. The insulator's edges are medians over 6 cells of the glass alone, which PET-MAD quenched and r²SCAN relaxed. They are from PBE0 with 1/ε∞ of exact exchange, in one snapshot of PET-MAD's zero-point and 300 K vibrations. The channel's edges are HSE06's at r²SCAN's lattice, with the valence edge raised as spin–orbit coupling raises r²SCAN's. The code is our DFT code, but for the channel's lattice and spin–orbit shift and the glass's ε∞, which are VASP's.", "check_against_measurements": {"summary": "This method failed its check, against internal photoemission from one group on 12 channels and photoemission from seven groups on silicon. Between channels, a change in the insulator's conduction edge over the channel's valence edge was 0.68 eV off (root mean square), where 0.5 was allowed and predicting no change gives 0.70. A change of insulator was 0.69 eV off for electrons, against 0.64, and 0.87 for holes, against 0.92. Without silica, both were about twice as far off as predicting no change. Against internal photoemission, the conduction edges of insulators other than silica lay 0.5 eV too low on silicon, on average, and 0.5 eV too high on germanium. Barriers for holes were 0.7 eV too high on average, and Al₂O₃'s and HfO₂'s on silicon 0.9 to 2.3 eV too high. Nine of the alloy channels weren't compared, SiGe among them. The channel's gap, which the barrier for electrons subtracts, is unchecked, as are the density, the permittivity and the bonds.", "properties": {}}, "caveats": ["The potential feels no long-range field, and it sets where the ions near the interface end up, and so the interface's dipole. Melting eight pairs again in r²SCAN moved their mean barriers by up to 0.7 eV, and the standard errors leave that out.", "A stack has a gap if r²SCAN gives it over 0.3 eV at its one k-point. The others are averaged in, and the mean is unsound if they are the majority.", "By our own rule, a cell is partly crystallised if its cations' strongest Bragg peak is over half a perfect crystal's. Glassy ones have 0.15 to 0.4 of it, and some lie between.", "The hybrid's gaps of these glasses can miss those of real films by about 2 eV either way. Silica's is 9.9 eV against a measured 8.9 (Afanas'ev and Stesmans, 2000)."], "against_photoemission": "This very pair wasn't compared. In the check's Al₂O₃ on InGaAs₂, the insulator's conduction edge over the channel's valence edge is 0.27 eV below one group's measured value, and the barrier for holes is 1.33 eV above what follows from that group's gap of the insulator. This design may miss by another amount.", "this_stack": {"electron_barrier_ev": 3.101, "hole_barrier_ev": 2.864, "r2scan_gap_at_one_k_point_ev": 1.539}, "mean_of_all_stacks": {"electron_barrier_ev": 3.164, "hole_barrier_ev": 2.801, "percent_with_a_gap": 100.0}, "partly_crystallised": false, "strongest_bragg_peak_of_the_cations": 0.168, "mean_atom_of_the_channel_faces": {"bonds_to_insulator_anions": 2.062, "bonds_to_insulator_cations": 0.25, "bonds_along_the_face": 0.0, "share_with_under_four_bonds": 0.062}, "largest_force_left_ev_angstrom": 0.105, "quench_ps": 14.1, "structure_from_learned_potential": {"lattice_angstrom": [[11.782, 0.0, 0.0], [0.0, 11.782, 0.0], [0.0, 0.0, 32.784]], "sites_fractional": [["Ga", 0.0067, 0.0277, 0.4422], ["In", 0.2421, 0.2061, 0.4564], ["Ga", 0.0237, 0.5101, 0.4447], ["In", 0.2403, 0.7459, 0.4391], ["Ga", 0.5142, 0.9947, 0.4443], ["In", 0.7289, 0.2231, 0.4505], ["Ga", 0.5176, 0.5272, 0.4513], ["In", 0.8065, 0.8109, 0.4489], ["As", 0.1247, 0.3591, 0.408], ["As", 0.3854, 0.1185, 0.4039], ["As", 0.1135, 0.8859, 0.4002], ["As", 0.3928, 0.6286, 0.4028], ["As", 0.613, 0.3763, 0.4093], ["As", 0.8806, 0.1387, 0.4008], ["As", 0.6302, 0.8711, 0.4035], ["As", 0.8907, 0.6342, 0.407], ["Ga", 0.0047, 0.2557, 0.3583], ["In", 0.2535, 0.0029, 0.3568], ["Ga", 0.0006, 0.7504, 0.3582], ["In", 0.2507, 0.497, 0.3611], ["Ga", 0.5002, 0.2536, 0.3609], ["In", 0.7521, 0.0037, 0.3574], ["Ga", 0.5056, 0.7508, 0.3584], ["In", 0.7496, 0.5019, 0.3628], ["As", 0.1151, 0.125, 0.3144], ["As", 0.385, 0.375, 0.3144], ["As", 0.1151, 0.625, 0.3144], ["As", 0.385, 0.875, 0.3144], ["As", 0.6151, 0.125, 0.3144], ["As", 0.885, 0.375, 0.3144], ["As", 0.6151, 0.625, 0.3144], ["As", 0.885, 0.875, 0.3144], ["Ga", 0.0, 0.0, 0.2695], ["In", 0.25, 0.25, 0.2695], ["Ga", 0.0, 0.5, 0.2695], ["In", 0.25, 0.75, 0.2695], ["Ga", 0.5, 0.0, 0.2695], ["In", 0.75, 0.25, 0.2695], ["Ga", 0.5, 0.5, 0.2695], ["In", 0.75, 0.75, 0.2695], ["As", 0.1151, 0.375, 0.2246], ["As", 0.385, 0.125, 0.2246], ["As", 0.1151, 0.875, 0.2246], ["As", 0.385, 0.625, 0.2246], ["As", 0.6151, 0.375, 0.2246], ["As", 0.885, 0.125, 0.2246], ["As", 0.6151, 0.875, 0.2246], ["As", 0.885, 0.625, 0.2246], ["Ga", 0.0, 0.25, 0.1797], ["In", 0.25, 0.0, 0.1797], ["Ga", 0.0, 0.75, 0.1797], ["In", 0.25, 0.5, 0.1797], ["Ga", 0.5, 0.25, 0.1797], ["In", 0.75, 0.0, 0.1797], ["Ga", 0.5, 0.75, 0.1797], ["In", 0.75, 0.5, 0.1797], ["As", 0.1151, 0.125, 0.1348], ["As", 0.385, 0.375, 0.1348], ["As", 0.1151, 0.625, 0.1348], ["As", 0.385, 0.875, 0.1348], ["As", 0.6151, 0.125, 0.1348], ["As", 0.885, 0.375, 0.1348], ["As", 0.6151, 0.625, 0.1348], ["As", 0.885, 0.875, 0.1348], ["Ga", 0.0044, 0.9957, 0.0935], ["In", 0.254, 0.2523, 0.0877], ["Ga", 0.999, 0.502, 0.0888], ["In", 0.2496, 0.7536, 0.0889], ["Ga", 0.5002, 0.9949, 0.0882], ["In", 0.7567, 0.2467, 0.0923], ["Ga", 0.4985, 0.4992, 0.0938], ["In", 0.7497, 0.7537, 0.0872], ["As", 0.1216, 0.3889, 0.0424], ["As", 0.3948, 0.1279, 0.0417], ["As", 0.1188, 0.8887, 0.045], ["As", 0.3824, 0.6151, 0.0474], ["As", 0.6238, 0.3848, 0.0539], ["As", 0.9012, 0.123, 0.0507], ["As", 0.6061, 0.865, 0.0385], ["As", 0.9002, 0.6389, 0.0401], ["Ga", 0.0288, 0.2349, 0.0051], ["In", 0.2353, 0.0264, 0.9973], ["Ga", 0.024, 0.7687, 0.9934], ["In", 0.2343, 0.5376, 0.9944], ["Ga", 0.535, 0.2527, 0.0053], ["In", 0.7449, 0.0199, 0.0107], ["Ga", 0.4971, 0.6989, 0.9945], ["In", 0.7364, 0.5267, 0.0077], ["Al", 0.7712, 0.1854, 0.7461], ["Al", 0.3768, 0.0807, 0.6116], ["Al", 0.2276, 0.6377, 0.5871], ["La", 0.994, 0.2786, 0.5242], ["Al", 0.2629, 0.7781, 0.944], ["O", 0.3464, 0.2435, 0.5062], ["O", 0.8558, 0.8895, 0.6723], ["O", 0.7802, 0.2341, 0.6957], ["O", 0.2663, 0.225, 0.7959], ["Al", 0.5843, 0.2205, 0.6125], ["O", 0.8798, 0.2273, 0.5847], ["O", 0.7193, 0.4088, 0.9602], ["O", 0.4461, 0.4926, 0.4997], ["La", 0.0247, 0.8827, 0.6347], ["Al", 0.8699, 0.9154, 0.9208], ["O", 0.5909, 0.5865, 0.9705], ["O", 0.6319, 0.6271, 0.4617], ["O", 0.6714, 0.6041, 0.6209], ["Al", 0.2531, 0.7926, 0.7069], ["Al", 0.579, 0.4492, 0.9448], ["O", 0.4721, 0.9359, 0.8883], ["O", 0.3531, 0.6585, 0.5581], ["Al", 0.3507, 0.2043, 0.8373], ["O", 0.541, 0.4265, 0.7972], ["O", 0.4102, 0.4957, 0.7309], ["Al", 0.9456, 0.4892, 0.6365], ["O", 0.7797, 0.5809, 0.781], ["Al", 0.5978, 0.7123, 0.5958], ["O", 0.1634, 0.5321, 0.7066], ["Al", 0.8539, 0.919, 0.7255], ["O", 0.2909, 0.0386, 0.5665], ["La", 0.579, 0.6338, 0.7709], ["Al", 0.1867, 0.7625, 0.8475], ["O", 0.6816, 0.9931, 0.8332], ["La", 0.2925, 0.9669, 0.8031], ["O", 0.8267, 0.3092, 0.7724], ["O", 0.6454, 0.2505, 0.5632], ["O", 0.5545, 0.6839, 0.7014], ["O", 0.4113, 0.0923, 0.665], ["O", 0.6259, 0.4364, 0.7156], ["Al", 0.0844, 0.9878, 0.7285], ["La", 0.7188, 0.4396, 0.5837], ["Al", 0.684, 0.6631, 0.5084], ["Al", 0.7751, 0.2702, 0.9609], ["O", 0.7814, 0.7855, 0.7392], ["O", 0.4076, 0.7438, 0.9529], ["Al", 0.054, 0.64, 0.7043], ["O", 0.9032, 0.8564, 0.575], ["Al", 0.7708, 0.8862, 0.5536], ["O", 0.9267, 0.5013, 0.5834], ["O", 0.2078, 0.5062, 0.7877], ["La", 0.4732, 0.516, 0.6564], ["O", 0.0936, 0.1162, 0.4786], ["La", 0.3032, 0.2756, 0.9338], ["O", 0.6065, 0.3433, 0.6416], ["Al", 0.6998, 0.324, 0.8754], ["O", 0.1506, 0.5946, 0.4593], ["La", 0.3618, 0.8514, 0.55], ["O", 0.607, 0.8854, 0.6669], ["Al", 0.342, 0.0056, 0.7032], ["O", 0.2228, 0.9274, 0.7276], ["La", 0.0468, 0.8868, 0.5309], ["Al", 0.4627, 0.5708, 0.5438], ["O", 0.987, 0.8884, 0.7465], ["O", 0.8207, 0.4159, 0.6505], ["O", 0.7855, 0.4106, 0.8486], ["O", 0.1482, 0.3244, 0.8928], ["Al", 0.1426, 0.6391, 0.5102], ["O", 0.4826, 0.3518, 0.966], ["O", 0.3084, 0.3599, 0.6638], ["O", 0.1249, 0.7577, 0.684], ["O", 0.1723, 0.7778, 0.587], ["O", 0.2969, 0.0994, 0.8714], ["O", 0.3624, 0.8629, 0.6788], ["O", 0.482, 0.978, 0.5943], ["La", 0.633, 0.051, 0.9087], ["Al", 0.0707, 0.5605, 0.7938], ["O", 0.7309, 0.0263, 0.5472], ["La", 0.2273, 0.497, 0.8694], ["La", 0.9642, 0.9882, 0.8175], ["O", 0.8129, 0.2251, 0.5061], ["O", 0.5871, 0.4229, 0.8915], ["Al", 0.2776, 0.5523, 0.7443], ["O", 0.2677, 0.9323, 0.9428], ["Al", 0.9257, 0.5636, 0.5343], ["O", 0.9457, 0.0133, 0.8894], ["O", 0.4454, 0.9481, 0.493], ["O", 0.4611, 0.1254, 0.8104], ["O", 0.4425, 0.2103, 0.5941], ["O", 0.7865, 0.0082, 0.9515], ["O", 0.307, 0.6959, 0.7398], ["Al", 0.173, 0.1196, 0.5838], ["O", 0.9487, 0.8244, 0.9516], ["O", 0.167, 0.705, 0.9778], ["La", 0.4609, 0.7414, 0.8755], ["O", 0.4746, 0.7213, 0.6249], ["O", 0.5721, 0.674, 0.5446], ["O", 0.834, 0.0518, 0.7489], ["O", 0.3837, 0.33, 0.863], ["O", 0.7463, 0.7983, 0.5096], ["Al", 0.3168, 0.2149, 0.6735], ["O", 0.8509, 0.8062, 0.8168], ["O", 0.1012, 0.6429, 0.837], ["O", 0.973, 0.4626, 0.4964], ["O", 0.3263, 0.7892, 0.8259], ["Al", 0.9756, 0.296, 0.7867], ["O", 0.6343, 0.1586, 0.7665], ["O", 0.611, 0.753, 0.8252], ["O", 0.6736, 0.8415, 0.5928], ["O", 0.0566, 0.0318, 0.5858], ["O", 0.2574, 0.5511, 0.6288], ["Al", 0.4893, 0.4298, 0.8484], ["O", 0.2795, 0.4768, 0.9392], ["La", 0.497, 0.12, 0.5267], ["O", 0.7482, 0.8626, 0.8935], ["O", 0.4863, 0.4725, 0.583], ["O", 0.2401, 0.1544, 0.6298], ["Al", 0.1757, 0.194, 0.757], ["O", 0.0589, 0.2753, 0.7437], ["O", 0.7767, 0.5656, 0.5296], ["Al", 0.7695, 0.1661, 0.5547], ["Al", 0.4854, 0.1416, 0.7554], ["Al", 0.7217, 0.8469, 0.8409], ["Al", 0.8632, 0.7104, 0.7759], ["La", 0.9891, 0.2095, 0.8963], ["Al", 0.3631, 0.0154, 0.9099], ["Al", 0.4928, 0.7947, 0.6719], ["O", 0.0031, 0.6846, 0.5214], ["La", 0.7539, 0.7258, 0.6724], ["O", 0.037, 0.0451, 0.6817], ["O", 0.6703, 0.1829, 0.9867], ["Al", 0.5071, 0.389, 0.7457], ["O", 0.7724, 0.2342, 0.9096], ["O", 0.1739, 0.541, 0.5489], ["O", 0.4324, 0.0085, 0.7448], ["O", 0.9762, 0.1978, 0.8266], ["O", 0.1293, 0.8931, 0.8349], ["O", 0.1523, 0.2526, 0.5613], ["Al", 0.71, 0.3589, 0.681], ["O", 0.9766, 0.4453, 0.8012], ["O", 0.9207, 0.2739, 0.9684], ["O", 0.0581, 0.394, 0.6475], ["O", 0.2138, 0.7751, 0.5021], ["O", 0.4543, 0.2609, 0.7276], ["La", 0.3136, 0.3648, 0.5597], ["O", 0.9485, 0.6135, 0.6671], ["O", 0.4179, 0.5581, 0.8533], ["O", 0.6208, 0.2114, 0.8562], ["O", 0.9977, 0.6465, 0.7559], ["La", 0.9508, 0.2084, 0.6553], ["Al", 0.191, 0.4519, 0.6615], ["Al", 0.6131, 0.9648, 0.6218], ["O", 0.4346, 0.1168, 0.9394], ["O", 0.1439, 0.1667, 0.9739], ["Al", 0.8219, 0.4467, 0.8003], ["O", 0.6022, 0.1112, 0.4673], ["O", 0.9264, 0.9243, 0.4738], ["O", 0.2524, 0.1433, 0.7139], ["Al", 0.6132, 0.1146, 0.8175], ["O", 0.2422, 0.7221, 0.8956], ["O", 0.6614, 0.1024, 0.6265], ["O", 0.1144, 0.0639, 0.7733]]}, "structure_after_r2scan": {"lattice_angstrom": [[11.782, 0.0, 0.0], [0.0, 11.782, 0.0], [0.0, 0.0, 32.784]], "sites_fractional": [["Ga", 0.9969, 0.0182, 0.4421], ["In", 0.2262, 0.2084, 0.4565], ["Ga", 0.014, 0.5007, 0.4438], ["In", 0.2275, 0.7344, 0.44], ["Ga", 0.5049, 0.9903, 0.4455], ["In", 0.7158, 0.2145, 0.4506], ["Ga", 0.5162, 0.524, 0.4467], ["In", 0.7924, 0.7981, 0.4499], ["As", 0.1182, 0.3557, 0.4059], ["As", 0.3792, 0.1207, 0.4057], ["As", 0.1104, 0.8814, 0.4004], ["As", 0.3864, 0.6296, 0.4019], ["As", 0.6112, 0.3711, 0.4072], ["As", 0.8738, 0.1352, 0.4013], ["As", 0.6229, 0.8685, 0.4041], ["As", 0.8872, 0.632, 0.4063], ["Ga", 0.9988, 0.2501, 0.3579], ["In", 0.2519, 0.0012, 0.3579], ["Ga", 0.9982, 0.7483, 0.3582], ["In", 0.2477, 0.4945, 0.361], ["Ga", 0.4968, 0.2498, 0.3607], ["In", 0.7475, 0.9993, 0.3581], ["Ga", 0.5019, 0.7503, 0.3582], ["In", 0.7488, 0.4997, 0.3626], ["As", 0.1151, 0.125, 0.3144], ["As", 0.385, 0.375, 0.3144], ["As", 0.1151, 0.625, 0.3144], ["As", 0.385, 0.875, 0.3144], ["As", 0.6151, 0.125, 0.3144], ["As", 0.885, 0.375, 0.3144], ["As", 0.6151, 0.625, 0.3144], ["As", 0.885, 0.875, 0.3144], ["Ga", 0.0, 0.0, 0.2695], ["In", 0.25, 0.25, 0.2695], ["Ga", 0.0, 0.5, 0.2695], ["In", 0.25, 0.75, 0.2695], ["Ga", 0.5, 0.0, 0.2695], ["In", 0.75, 0.25, 0.2695], ["Ga", 0.5, 0.5, 0.2695], ["In", 0.75, 0.75, 0.2695], ["As", 0.1151, 0.375, 0.2246], ["As", 0.385, 0.125, 0.2246], ["As", 0.1151, 0.875, 0.2246], ["As", 0.385, 0.625, 0.2246], ["As", 0.6151, 0.375, 0.2246], ["As", 0.885, 0.125, 0.2246], ["As", 0.6151, 0.875, 0.2246], ["As", 0.885, 0.625, 0.2246], ["Ga", 0.0, 0.25, 0.1797], ["In", 0.25, 0.0, 0.1797], ["Ga", 0.0, 0.75, 0.1797], ["In", 0.25, 0.5, 0.1797], ["Ga", 0.5, 0.25, 0.1797], ["In", 0.75, 0.0, 0.1797], ["Ga", 0.5, 0.75, 0.1797], ["In", 0.75, 0.5, 0.1797], ["As", 0.1151, 0.125, 0.1348], ["As", 0.385, 0.375, 0.1348], ["As", 0.1151, 0.625, 0.1348], ["As", 0.385, 0.875, 0.1348], ["As", 0.6151, 0.125, 0.1348], ["As", 0.885, 0.375, 0.1348], ["As", 0.6151, 0.625, 0.1348], ["As", 0.885, 0.875, 0.1348], ["Ga", 0.0059, 0.994, 0.0922], ["In", 0.2514, 0.2527, 0.0882], ["Ga", 0.9965, 0.5019, 0.0885], ["In", 0.2461, 0.7567, 0.088], ["Ga", 0.4992, 0.9946, 0.0887], ["In", 0.7558, 0.2473, 0.0922], ["Ga", 0.4975, 0.5, 0.0934], ["In", 0.7464, 0.7549, 0.0867], ["As", 0.1128, 0.3811, 0.0423], ["As", 0.3904, 0.125, 0.0445], ["As", 0.1196, 0.8903, 0.0419], ["As", 0.3735, 0.6091, 0.0476], ["As", 0.6209, 0.3835, 0.0532], ["As", 0.8935, 0.1178, 0.0504], ["As", 0.5964, 0.8607, 0.0385], ["As", 0.8918, 0.6351, 0.0396], ["Ga", 0.0176, 0.2272, 0.004], ["In", 0.2436, 0.0273, 0.9921], ["Ga", 0.0154, 0.7624, 0.994], ["In", 0.2242, 0.5277, 0.9946], ["Ga", 0.5278, 0.2481, 0.0073], ["In", 0.7347, 0.0156, 0.0107], ["Ga", 0.4808, 0.6851, 0.9919], ["In", 0.7275, 0.5233, 0.0046], ["Al", 0.7508, 0.1673, 0.7436], ["Al", 0.3584, 0.058, 0.6124], ["Al", 0.2153, 0.62, 0.5869], ["La", 0.9781, 0.2621, 0.5228], ["Al", 0.2426, 0.7606, 0.9424], ["O", 0.3097, 0.2453, 0.5107], ["O", 0.8327, 0.8661, 0.6706], ["O", 0.7617, 0.2153, 0.6933], ["O", 0.2405, 0.198, 0.796], ["Al", 0.5676, 0.1965, 0.6115], ["O", 0.8569, 0.2139, 0.5846], ["O", 0.7073, 0.4011, 0.9583], ["O", 0.4494, 0.4816, 0.4937], ["La", 0.0059, 0.8554, 0.635], ["Al", 0.8594, 0.8985, 0.9204], ["O", 0.5768, 0.5758, 0.9682], ["O", 0.6288, 0.6262, 0.4579], ["O", 0.6474, 0.5803, 0.6194], ["Al", 0.2325, 0.7709, 0.7093], ["Al", 0.5649, 0.4365, 0.9435], ["O", 0.4624, 0.9292, 0.8928], ["O", 0.3351, 0.6387, 0.5543], ["Al", 0.3326, 0.1913, 0.8359], ["O", 0.5186, 0.4054, 0.7946], ["O", 0.3853, 0.472, 0.7293], ["Al", 0.9273, 0.4714, 0.6344], ["O", 0.7529, 0.5641, 0.7772], ["Al", 0.5763, 0.69, 0.5942], ["O", 0.1432, 0.512, 0.7064], ["Al", 0.8298, 0.9001, 0.7233], ["O", 0.2736, 0.0216, 0.5653], ["La", 0.5493, 0.6154, 0.7712], ["Al", 0.1631, 0.7505, 0.8469], ["O", 0.6642, 0.9757, 0.8306], ["La", 0.2629, 0.9606, 0.8026], ["O", 0.8049, 0.291, 0.7702], ["O", 0.6245, 0.2241, 0.5617], ["O", 0.53, 0.659, 0.7002], ["O", 0.3933, 0.0676, 0.6661], ["O", 0.6021, 0.4127, 0.7127], ["Al", 0.0602, 0.9673, 0.727], ["La", 0.7034, 0.4152, 0.5811], ["Al", 0.6684, 0.6458, 0.5075], ["Al", 0.7634, 0.2625, 0.9594], ["O", 0.7564, 0.769, 0.7378], ["O", 0.3884, 0.7268, 0.9508], ["Al", 0.0325, 0.6188, 0.7037], ["O", 0.888, 0.8203, 0.577], ["Al", 0.7584, 0.8615, 0.5557], ["O", 0.9076, 0.4821, 0.5812], ["O", 0.1834, 0.4851, 0.7877], ["La", 0.4592, 0.4966, 0.6549], ["O", 0.0798, 0.113, 0.4773], ["La", 0.2844, 0.2706, 0.9333], ["O", 0.5912, 0.3225, 0.6386], ["Al", 0.6812, 0.3083, 0.8736], ["O", 0.1434, 0.5807, 0.4595], ["La", 0.3498, 0.8352, 0.5485], ["O", 0.586, 0.8604, 0.6667], ["Al", 0.3203, 0.9823, 0.7036], ["O", 0.1994, 0.9075, 0.7278], ["La", 0.0273, 0.8645, 0.5311], ["Al", 0.4431, 0.5466, 0.5402], ["O", 0.9626, 0.8681, 0.7446], ["O", 0.8018, 0.4008, 0.649], ["O", 0.7538, 0.3999, 0.8445], ["O", 0.1308, 0.3166, 0.8916], ["Al", 0.1304, 0.6216, 0.5109], ["O", 0.4715, 0.3376, 0.9657], ["O", 0.2874, 0.3361, 0.6603], ["O", 0.107, 0.7353, 0.6849], ["O", 0.1573, 0.7578, 0.5872], ["O", 0.2859, 0.0859, 0.8707], ["O", 0.3413, 0.8388, 0.6803], ["O", 0.4601, 0.9535, 0.5957], ["La", 0.6347, 0.0302, 0.9051], ["Al", 0.0472, 0.5434, 0.7933], ["O", 0.7402, 0.0029, 0.5473], ["La", 0.2095, 0.4881, 0.8682], ["La", 0.9367, 0.9723, 0.8157], ["O", 0.7957, 0.2143, 0.5065], ["O", 0.5663, 0.4042, 0.8904], ["Al", 0.2555, 0.5305, 0.7448], ["O", 0.2435, 0.9113, 0.9394], ["Al", 0.9082, 0.5449, 0.5322], ["O", 0.9249, 1.0, 0.888], ["O", 0.429, 0.9421, 0.4923], ["O", 0.4428, 0.1149, 0.8086], ["O", 0.4239, 0.1884, 0.5956], ["O", 0.7765, 0.9897, 0.9519], ["O", 0.2861, 0.6741, 0.7425], ["Al", 0.1529, 0.0938, 0.5853], ["O", 0.9412, 0.8083, 0.95], ["O", 0.1529, 0.69, 0.9781], ["La", 0.4388, 0.7322, 0.8745], ["O", 0.4528, 0.7008, 0.6232], ["O", 0.5542, 0.6516, 0.543], ["O", 0.8116, 0.0331, 0.747], ["O", 0.3639, 0.3188, 0.8604], ["O", 0.7347, 0.7791, 0.5106], ["Al", 0.305, 0.1939, 0.6756], ["O", 0.8295, 0.7856, 0.8151], ["O", 0.0809, 0.6291, 0.8352], ["O", 0.9593, 0.4465, 0.4939], ["O", 0.3034, 0.7846, 0.8272], ["Al", 0.9531, 0.2815, 0.7858], ["O", 0.613, 0.1412, 0.7638], ["O", 0.5894, 0.7377, 0.8253], ["O", 0.6527, 0.8198, 0.5922], ["O", 0.0395, 0.0026, 0.5859], ["O", 0.2425, 0.528, 0.6279], ["Al", 0.4717, 0.4161, 0.8464], ["O", 0.2681, 0.4704, 0.9387], ["La", 0.459, 0.1239, 0.5245], ["O", 0.7364, 0.8499, 0.8916], ["O", 0.4579, 0.4486, 0.5803], ["O", 0.225, 0.1308, 0.6303], ["Al", 0.1507, 0.1759, 0.7559], ["O", 0.0381, 0.262, 0.7432], ["O", 0.7591, 0.5435, 0.527], ["Al", 0.7527, 0.1457, 0.5535], ["Al", 0.4643, 0.1213, 0.7533], ["Al", 0.703, 0.8282, 0.8393], ["Al", 0.839, 0.6922, 0.7735], ["La", 0.9765, 0.1939, 0.8956], ["Al", 0.3412, 0.999, 0.9102], ["Al", 0.4706, 0.7718, 0.6709], ["O", 0.988, 0.6643, 0.5191], ["La", 0.733, 0.7015, 0.6717], ["O", 0.0151, 0.0242, 0.68], ["O", 0.6602, 0.1753, 0.9859], ["Al", 0.4844, 0.3673, 0.7434], ["O", 0.7599, 0.2248, 0.9082], ["O", 0.1553, 0.5225, 0.5502], ["O", 0.4097, 0.9877, 0.7455], ["O", 0.954, 0.1843, 0.8261], ["O", 0.1022, 0.8792, 0.834], ["O", 0.1187, 0.2286, 0.5671], ["Al", 0.692, 0.3397, 0.6786], ["O", 0.9504, 0.4302, 0.8], ["O", 0.9089, 0.2646, 0.967], ["O", 0.0415, 0.3784, 0.6453], ["O", 0.1962, 0.762, 0.5025], ["O", 0.4284, 0.239, 0.7241], ["La", 0.2769, 0.3448, 0.5743], ["O", 0.9305, 0.5956, 0.6652], ["O", 0.4061, 0.5482, 0.849], ["O", 0.6074, 0.1904, 0.8554], ["O", 0.974, 0.6267, 0.7546], ["La", 0.933, 0.1892, 0.6526], ["Al", 0.1726, 0.433, 0.6619], ["Al", 0.5923, 0.9409, 0.6221], ["O", 0.3737, 0.0948, 0.9493], ["O", 0.1328, 0.1622, 0.973], ["Al", 0.796, 0.4303, 0.7967], ["O", 0.5875, 0.1083, 0.4697], ["O", 0.916, 0.9129, 0.4724], ["O", 0.2304, 0.1227, 0.714], ["Al", 0.5936, 0.0982, 0.8154], ["O", 0.22, 0.7028, 0.8942], ["O", 0.6416, 0.0778, 0.6259], ["O", 0.085, 0.0472, 0.7712]]}, "definitions": "The barrier for holes is the channel's valence edge less the insulator's, and that for electrons is the insulator's conduction edge less the channel's. By our own rule, the glass's valence edge passes over one filled level for every 20 anions, which in oxides usually puts it 0.2 to 0.7 eV under the highest, and with nitrogen can put it further. Its conduction edge passes over up to as many empty levels that are spread over fewer than ten atoms.", "run_times": ["r²SCAN and HSE06 on the channel's crystal in our DFT code (8 atoms): 279 s on 16 vCPUs (AMD EPYC).", "melt, quench and vibrations of the glass with PET-MAD, 6 runs (110 atoms): 1,191 to 2,491 s each on 4 vCPUs (AMD EPYC, Intel Xeon).", "r²SCAN relaxation of the glass in our DFT code, 6 runs (110 atoms): 117 to 290 s each on 16 vCPUs (AMD EPYC).", "levels of the glass in our DFT code, once with HSE06 and twice with dielectric-dependent PBE0, 6 runs (110 atoms): 220 to 383 s each on 16 vCPUs (AMD EPYC, Intel Xeon).", "melt and quench of the insulator on the channel with PET-MAD, 10 runs (250 atoms): 653 to 1,737 s each on 16 vCPUs (AMD EPYC, Intel Xeon).", "r²SCAN relaxation of the stack in our DFT code, 10 runs (250 atoms): 226 to 835 s each on 16 vCPUs (AMD EPYC, Intel Xeon)."]}